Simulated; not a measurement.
{"formula": "BaSr2CaCu", "space_group": "P4/mmm", "property": "electric field gradients and quadrupole couplings", "method": {"name": "r²SCAN", "program": "dft", "known_error": "In our tests on 74 crystals, 83 quadrupole couplings of various elements lay typically 10% from the measured ones, and within 25% four times in five, though small ones can be far off."}, "notes": ["The gradients are for atoms at rest. Vzz is the tensor's principal value of largest size. A coupling is the size of eQVzz/h, for the isotope's tabulated quadrupole moment Q (Stone, IAEA, INDC(NDS)-0833, 2021)."], "caution": "Some of these results are doubtful; see the notes after them.", "values": {"sites": {"Ba": {"Vzz_1e21_V_per_m2": -3.43, "asymmetry": 0.0, "isotope": "137Ba", "quadrupole_coupling_size_MHz": 19.6, "highest_NQR_line_MHz": 9.8}, "Sr": {"Vzz_1e21_V_per_m2": -5.11, "asymmetry": 0.24, "isotope": "87Sr", "quadrupole_coupling_size_MHz": 37.7, "highest_NQR_line_MHz": 6.25}, "Ca": {"Vzz_1e21_V_per_m2": -0.18, "asymmetry": 0.0, "isotope": "43Ca", "quadrupole_coupling_size_MHz": 0.179, "highest_NQR_line_MHz": 0.038}, "Cu": {"Vzz_1e21_V_per_m2": 2.93, "asymmetry": 0.0, "Vzz_axis": "along c (towards a neighbouring Ba)", "isotope": "63Cu", "quadrupole_coupling_size_MHz": 15.6, "highest_NQR_line_MHz": 7.8}}}, "structure": {"cell": {"a": 6.157, "c": 6.215}, "sites": [["Ba", "1a", 0, 0, 0], ["Sr", "2e", 0, 0.5, 0.5], ["Ca", "1c", 0.5, 0.5, 0], ["Cu", "1b", 0, 0, 0.5]], "relaxed_in": "r²SCAN", "starting_structure": "a calculated one from the Alexandria database"}, "ground_state": {"method": "r²SCAN", "program": "dft", "energy_above_hull_meV_per_atom": 97, "magnetic_order": "none"}, "notes_on_the_results": {"notes": ["By Löwdin's projections, Cu's d orbitals hold 9.78 electrons, and dxy + dx²−y² − (dxz + dyz)/2 − dz² is +0.01, with z along the axis of Vzz. These counts move charge from anions to cations, so they compare only between sites with like neighbours, and to about 0.03 electron. A positive imbalance makes Vzz more positive, but uneven p orbitals, which aren't counted, often outweigh it.", "At Ba, Sr and Ca, a coarser mesh of k-points may change the gradient by up to a quarter, or by 0.04 × 10²¹ V/m² where it is small."]}, "run_times": {"this_property": ["r²SCAN single point with electric field gradients, 2 runs (5 atoms): 29 s (810 k-points) and 56 s (1,694 k-points) on 4 vCPUs (Intel Xeon).", "r²SCAN single point (5 atoms, 360 k-points): 27 s on 4 vCPUs (Intel Xeon).", "Together these used 7.5 vCPU-minutes."]}}